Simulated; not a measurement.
{"series": "SiH2Cl2* → SiH2Cl* + Cl* on CoSi₂(111)", "what_changes": "the layer that covers the face", "about": "These values are gathered from the members' own records, and the series may have further members that aren't given here. A pair of members is compared in the methods that have both. The methods disagree on it if two put it in opposite orders, each by more than any stated margin, and it's otherwise too close to tell if one is within that margin. Signs are counted likewise. A percentage is null where the mean size is within the margin. Agreement between methods doesn't show that they're right.", "quantities": [{"quantity": "the top above the free molecule, in eV", "methods_and_checks": ["Plane-wave PAW DFT. rev-vdW-DF2 made the structures and vibrations, from starts that learned potentials proposed, and r²SCAN+rVV10, optB88-vdW and RPBE are single points on those structures. optB88-vdW is close kin to rev-vdW-DF2, so their agreement shows little. RPBE has no dispersion, so it binds large fragments too weakly, to the slab and to each other. A star marks what is adsorbed. Energies are electronic, with no zero-point energy unless they say so. PET-MAD ran with D3 dispersion. A covered cell keeps its whole layer, and no barrier to getting through that is counted. Against 15 barriers of small molecules on Ru, Rh, Ir and NiAl, derived from measurements (three are those of functionals that match molecular beams, one of them RPBE), the mean absolute error was 0.41 eV (46% of the mean size) in rev-vdW-DF2, 0.50 (55%) in r²SCAN+rVV10, 0.35 (39%) in optB88-vdW and 0.16 (18%) in RPBE. On average rev-vdW-DF2 put the 7 from the gas 0.56 eV (77%) too low, the 5 splittings on the surface 0.29 eV (31%) too low and the 3 recombinations 0.28 eV (22%) too high. In rev-vdW-DF2, 29 differences between them of over 0.2 eV (0.87 on average) were 58% off, and 86% had the right sign. So rev-vdW-DF2 missed our pass mark (0.2 eV and 25%, with differences under 50% off and 85% right in sign). RPBE met it. Trends between faces are barely tested. No measured case had a halogen, a precursor or a large ligand, or was on Mo or a silicide. That check is of clean faces. Among spectators only two values were checked, water's binding among O on Ru and CO's barrier to burning among O on Rh (with 0.44 of a layer, against the measured 0.5), and the mean absolute error was 0.18 eV (20% of the mean size) in rev-vdW-DF2, 0.33 (37%) in r²SCAN+rVV10, 0.18 (21%) in optB88-vdW and 0.27 (30%) in RPBE. These are too few for a pass."], "members": [{"member": "none", "rev-vdW-DF2": 0.44, "r²SCAN+rVV10": 0.49, "optB88-vdW": 0.43, "RPBE": 1.19}, {"member": "iPr-dad*, 1 in the cell, or 0.7 a nm² (iPr-dad is 1,4-diisopropyl-1,4-diazabutadiene, C8H16N2)", "note": "Its own record lists doubts.", "rev-vdW-DF2": 0.14, "r²SCAN+rVV10": 0.22, "optB88-vdW": 0.12, "RPBE": 0.98}, {"member": "iPr-amd*, 2 in the cell, or 1.3 a nm² (iPr-amd is N,N'-diisopropylacetamidinate, C8H17N2)", "note": "Its own record lists doubts.", "rev-vdW-DF2": 0.56, "optB88-vdW": 0.47, "RPBE": 2.19}, {"member": "PF3*, 2 in the cell, or 1.8 a nm²", "rev-vdW-DF2": 0.28, "r²SCAN+rVV10": 0.32, "optB88-vdW": 0.26, "RPBE": 1.13}, {"member": "(EtCp)*, 5 in the cell, or 3.4 a nm² (EtCp is ethylcyclopentadienyl, C7H9)", "note": "On the lowest proposed path DFT couldn't converge this step's saddle, so the barrier is only an estimate, which may be too high or too low. Its own record lists doubts. ", "rev-vdW-DF2": 1.74, "r²SCAN+rVV10": 1.59, "optB88-vdW": 1.66, "RPBE": 2.86}, {"member": "CO*, 4 in the cell, or 3.6 a nm²", "rev-vdW-DF2": 0.37, "r²SCAN+rVV10": 0.46, "optB88-vdW": 0.32, "RPBE": 1.34}, {"member": "Co*, 6 in the cell, or 5.4 a nm²", "note": "Its own record lists doubts.", "r²SCAN+rVV10": -0.59, "RPBE": 0.37}, {"member": "CH2CHCH2*, 7 in the cell, or 6.3 a nm²", "note": "On the lowest proposed path DFT couldn't converge this step's saddle, so the barrier is only an estimate, which may be too high or too low. Its own record lists doubts. ", "rev-vdW-DF2": 6.46, "r²SCAN+rVV10": 7.01, "optB88-vdW": 6.45, "RPBE": 8.76}, {"member": "Cl*, 10 in the cell, or 9.0 a nm²", "note": "Its own record lists doubts.", "rev-vdW-DF2": 3.06, "r²SCAN+rVV10": 3.02, "optB88-vdW": 3.25, "RPBE": 5.25}, {"member": "Si*, 18 in the cell, or 16.1 a nm²", "note": "Its own record lists doubts.", "rev-vdW-DF2": 0.36, "r²SCAN+rVV10": 0.45, "optB88-vdW": 0.3, "RPBE": 1.17}]}]}